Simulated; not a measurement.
{"formula": "Cs3IF2", "space_group": "Immm", "property": "spin–orbit splittings at the band edges", "method": {"name": "r²SCAN with spin–orbit coupling", "program": "dft", "known_error": "In our tests on 11 semiconductors with no atom heavier than tellurium, r²SCAN's split-off energies were typically 5% under the measured ones (in Carrier and Wei, arXiv:cond-mat/0403409), while its gaps are usually too narrow, and its spin splittings have had only one test against measurement (Sakano et al., arXiv:1205.3005)."}, "notes": ["The bands, and so the gap, were made self-consistent with spin–orbit coupling, with no atom moved.", "The crystal has an inversion, which with time reversal keeps every level twofold, so no band's spins are split.", "The remaining notes are on the crystal's structure and ground state.", "The gap of a halide in r²SCAN+rVV10 is typically 25 to 35% too narrow, by our tests.", "With spin–orbit coupling a gap in r²SCAN+rVV10 is usually too narrow, so it needn't be nearer the real one than the gap without."], "structure": {"cell": {"a": 5.105, "b": 5.873, "c": 14.582}, "sites": [["Cs", "2a", 0, 0, 0], ["Cs", "4j", 0.5, 0, 0.284], ["I", "2c", 0.5, 0.5, 0], ["F", "4i", 0, 0, 0.1936]], "relaxed_in": "r²SCAN+rVV10", "starting_structure": "a calculated one from the Alexandria database"}, "values": {"r²SCAN_gap_without_the_coupling_eV": 4.81, "r²SCAN_gap_with_the_coupling_eV": 4.55, "valence_top_at": "Γ", "conduction_bottom_at": "Γ", "valence_spin_splitting_meV": 0, "valence_spin_splitting_coefficient_α_eV_Å": 0, "conduction_spin_splitting_meV": 0, "conduction_spin_splitting_coefficient_α_eV_Å": 0}, "ground_state": {"method": "r²SCAN+rVV10", "program": "dft", "energy_above_hull_meV_per_atom": 24, "magnetic_order": "none"}, "notes_on_the_results": {"notes": ["Without the coupling, the valence edge at Γ has three levels within 178 meV. With it, the second pair of levels there lies 141 meV lower than the first, and the third 993 meV lower. The closest fit to one threefold level has a split-off energy of 914 meV. That doesn't count as a value, since without the coupling another level lies 703 meV lower, and the coupling here may be strong enough to mingle the two.", "Without the coupling, the conduction edge isn't a threefold level that lies clear of the other bands, so it gets no split-off energy."]}, "run_times": {"this_property": ["r²SCAN single point, 2 runs (6 atoms): 4 s (48 k-points) and 8 s (200 k-points) on 4 vCPUs (Intel Xeon).", "r²SCAN single point with band energies, 2 runs (6 atoms, 48 k-points): 9 s (bands at 62 k-points) and 9 s (bands at 4 k-points) on 4 vCPUs (Intel Xeon).", "r²SCAN+SOC single point with band energies (6 atoms, 48 k-points, with a search for the band edges over many further k-points): 6 s on 16 vCPUs (Intel Xeon).", "Together these used 3.6 vCPU-minutes."]}}